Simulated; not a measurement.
{"formula": "TiNi4Pt3", "space_group": "I4/mmm", "property": "magnetocrystalline anisotropy and orbital moments", "method": {"name": "r²SCAN with spin–orbit coupling, by second variation with a local stand-in for r²SCAN's exchange–correlation kernel in the spins' response", "program": "dft", "known_error": "On 20 ferromagnetic metals in our tests, given their measured structures and orders, it had the measured easy direction for 15 and the anisotropy constant within a factor of two for 10, but another order can reverse its sign."}, "notes": ["In the calculated order, spins are opposed in all of the Ni–Ti pairs at 2.59 Å and in none of the Ni–Ni pairs at 2.67 Å. The real crystal's pattern can be another.", "Orbital moments are means over a site's atoms, within atomic spheres, in second variation, and positive where parallel to the atom's spin.", "The finest k-mesh has 13,824 points, with 67 empty bands and a smearing of 0.1 eV.", "The anisotropy is for 0 K, and includes the dipolar energy. We haven't tested the orbital moments against measurements.", "An element's sites are numbered as they come in the structure."], "caution": "Some of these results are doubtful; see the notes after them.", "structure": {"cell": {"a": 3.771, "c": 14.446}, "sites": [["Ti", "2a", 0, 0, 0], ["Ni", "8g", 0, 0.5, 0.1227], ["Pt", "2b", 0, 0, 0.5], ["Pt", "4e", 0, 0, 0.2535]], "relaxed_in": "r²SCAN", "starting_structure": "a calculated one from the Alexandria database"}, "values": {"anisotropy_constant_MJ_per_m3": -0.15, "anisotropy_energy_meV_per_magnetic_atom": -0.019, "easy_plane_at_right_angles_to": "c", "direction_is_clear_of_the_k_point_error": false, "spin_magnetisation_T": 0.09, "orbital_moments_μB": {"spins along c": {"Ti": -0.004, "Ni": 0.005, "Pt1": 0.013, "Pt2": 0.022}, "spins along a": {"Ti": -0.001, "Ni": -0.004, "Pt1": 0.017, "Pt2": 0.03}}}, "ground_state": {"method": "r²SCAN", "program": "dft", "energy_above_hull_meV_per_atom": 87, "magnetic_order": "ferrimagnetic", "kind_of_order_is_decided_in_this_method": false}, "notes_on_the_results": {"notes": ["Spin–orbit coupling is added to the collinear state by second variation. In r²SCAN the spin moments within atomic spheres are Ti −0.15, Ni 0.23, Pt1 0.07, Pt2 0.07 μB. The magnetic atoms are taken to be those of Ti and Ni.", "The spins come out lying in the plane at right angles to c. Along c they cost 0.019 meV per magnetic atom more, so K = −0.147 MJ/m³, to within about 0.365 from the k-points and their smearing. K is too near its error, so which direction is easier isn't settled.", "In meV per magnetic atom, the energy along a less that along c is made of −0.019 from spin–orbit coupling in second variation and +0.000 from the dipolar fields of every atom's moment (without a sample's shape). Half the change in each element's spin–orbit energy is Ti +0.002, Ni −0.043, Pt +0.106. That splits what two elements cause together equally between them, and would add up to the first part if second order were exact. Here the shares add up to +0.065, which is far from it, so they are at best a rough guide to which element causes the anisotropy.", "The anisotropy field 2|K|/M would be 3.93 T, but no field, magnetic hardness or energy product is given as a value, since K's sign isn't settled.", "The elements' parts add up to far more than the first part, as second order isn't enough, so second variation may be far off a self-consistent result.", "The remaining notes are on the crystal's structure and ground state.", "The magnetic order is undecided, since the lowest states are too close to rank with confidence. DFT often gives a metal weak moments that the real one lacks, so this one's may not be real."]}, "run_times": {"this_property": ["r²SCAN single point with force-theorem magnetic anisotropy (8 atoms, 512 k-points, spin-polarised): 1.9 min on 4 vCPUs (Intel Xeon).", "r²SCAN single point with force-theorem magnetic anisotropy, 2 runs (8 atoms, 512 k-points, spin-polarised): 77 s (4,096-point k-mesh for the non-self-consistent bands) and 2.6 min (13,824-point k-mesh for the non-self-consistent bands) on 16 vCPUs.", "pymatgen, Ewald sums of magnetic dipoles: 1 s on 4 vCPUs (Intel Xeon).", "Together these used 69 vCPU-minutes."]}}